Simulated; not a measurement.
{"formula": "TcH6F12", "space_group": "R-3", "property": "magnetic ground state among collinear orders", "method": {"name": "r²SCAN+rVV10", "program": "dft", "known_error": "On insulators without a U in our tests, it told rightly whether a magnet has a net moment or is an antiferromagnet in 124 of 135, missed measured ordered moments by 0.4 μB on average, and gave an order to 9 of 22 that really have none. Its competing phases and elements may have used any of our builds. Put on one zero, their energies agreed within 0.13 meV per atom in nine of ten, but about one magnetic run in fifty ended in another state."}, "notes": ["The moments are spins alone, and a site's is that within a sphere whose radius is about 0.4 of its atom's shortest bond. That holds only a third to three quarters of a 4d or 5d ion's spin.", "A label such as F1 counts that element's sites, in the structure's order.", "Without a U, the gap in r²SCAN+rVV10 of a compound with moments on an open d shell can be several times too narrow."], "caution": "Some of these results are doubtful; see the notes after them.", "structure": {"cell": {"a": 9.773, "c": 7.341}, "sites": [["Tc", "3a", 0, 0, 0], ["H", "18f", 0.0924, 0.2461, 0.4983], ["F", "18f", 0.0495, 0.1723, 0.8588], ["F", "18f", 0.0568, 0.5939, 0.1633]], "relaxed_in": "r²SCAN+rVV10", "starting_structure": "a calculated one from the Alexandria database"}, "values": {"magnetic_order": "ferromagnetic", "kind_of_order_is_decided_in_this_method": false, "net_moment_μB_per_formula_unit": 1.0, "magnetisation_T": 0.058, "site_moments_μB": {"Tc": 0.52, "F1": 0.03}, "list_of_orders": [{"order": "parallel spins", "energy_meV_per_magnetic_atom": 0}, {"order": "spins opposed in 1/3 of the Tc–Tc pairs at 6.15 Å", "energy_meV_per_magnetic_atom": 0.1}, {"order": "spins opposed in half of the Tc–Tc pairs at 6.15 Å", "energy_meV_per_magnetic_atom": 0.1}, {"order": "spins opposed in 2/3 of the Tc–Tc pairs at 6.15 Å", "energy_meV_per_magnetic_atom": 0.2}, {"order": "spins opposed in all of the Tc–Tc pairs at 6.15 Å", "energy_meV_per_magnetic_atom": 0.2}]}, "ground_state": {"method": "r²SCAN+rVV10", "program": "dft", "energy_above_hull_meV_per_atom": 18}, "notes_on_the_results": {"notes": ["By their coarse meshes of k-points, the list's energies can be several meV off.", "The lowest orders that were compared lie within 1 meV per magnetic atom of each other, so in this method the crystal would order only below about 10 K, if at all, unless other pairs of spins couple more strongly.", "The magnetic order is undecided, since the lowest states are too close to rank with confidence. One of them has opposed spins and no net moment, and the values are for another.", "This is the lowest state found from nine collinear starts. The list's distances and energies, per Tc, are from rougher runs with fewer k-points, on the structure relaxed from parallel spins. With the full k-points, and relaxed only where that promised a gain, the best other state lies 0.1 meV per Tc higher. The list leaves out the state without moments, which lies at +386."]}}